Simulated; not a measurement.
{"title": "On LaCl₃(10-10), one La atom takes 1 Me₂amd in exchange for the surface's halide", "sort": "ligand exchange", "process": "A model of a step in thermal atomic layer etching. Materials and reagents are varied systematically, so this pair needn't be a known or workable etch.", "surface": "LaCl₃(10-10). The reacting atom is one of the top La atoms, chosen for its low coordination. It starts with 8 Cl as neighbours, of which no Cl is terminal.", "notation": "Each energy is that of its equation's right side less the left, so it's negative where energy is released. What isn't in square brackets is a gas. Me₂amd is N,N'-dimethylacetamidinate.", "series": [{"series": "On chlorides, heavier halides and chlorinated surfaces, a metal atom takes 1 Me₂amd in exchange for the surface's halide", "what_changes": "the surface", "here": "LaCl₃(10-10)"}, {"series": "On LaCl₃(10-10), one La atom takes 1 of an anionic ligand in exchange for the surface's halide", "what_changes": "the ligand", "here": "Me₂amd"}, {"series": "On LaCl₃(10-10), one La atom takes one Me₂amd after another", "what_changes": "their number", "here": 1}], "method": {"slab": "The slab was cut from the crystal, at r²SCAN+rVV10's lattice, as a stoichiometric and nonpolar one whose ending the learned potential PET-MAD chose. Both its sides were relaxed in r²SCAN+rVV10 before its lowest atoms were held. For this record DFT relaxed all but the 24 held atoms of the slab's 96 (La₂₄Cl₇₂), in a periodic cell of 14.92 by 15.09 Å at 60° (1.96 nm²) that is 32.5 Å high.", "dft": "Plane-wave PAW DFT in our DFT code, with a cutoff of 570 eV (around which the plane waves fade out), the Γ point alone, Gaussian smearing of 0.02 eV and a dipole correction. Each gas is one molecule in a box, at the same cutoff. Structures were converged on r²SCAN+rVV10's own forces, to 0.03 eV/Å unless a doubt says otherwise, by our optimiser, in which a learned potential only chooses the next point. Each energy is then a single point with a search for lower electronic states, magnetic ones included. The values in HSE06-D3(BJ), rev-vdW-DF2, RPBE and ωB97M-V are such single points on r²SCAN+rVV10's structures, and not those methods' own minima or saddles. RPBE has no dispersion term, so can put a state that dispersion binds, as it does a large adsorbed molecule, far too high.", "search": "Each changed surface was searched with the potential PET-MAD-S 1.6, learned from r²SCAN without spin, with D3(BJ) added, in 144 to 480 relaxations from random starts, short hot dynamics, ligands placed anew and hops of anions. Only forms in which every ligand is whole and bonded to the reacting atom, and no other metal atom has moved by over 1.6 Å, were counted. Those counts include a deeper search, from new starts and with more moves of anions, for the surface without its La atom and 3 Cl. The vacancy was also searched without the limit on moves, which gained 0.1 eV at most. Molecules' shapes and spins were searched with the learned potential OrbMol-v2. DFT relaxed the lowest one or few of each, and its own lowest is given. A lower form may exist.", "crystal": "The bulk crystal is LaCl₃ in the space group P6_3/m, relaxed in r²SCAN+rVV10, with a 4×4×5 mesh of k-points."}, "known_errors": ["This sort missed our check against the temperatures at which chlorosilanes and TiCl₄ begin to etch fluoride powders, which tests only an order. Over 17 cases, the energy of an atom's whole removal from one flat face in r²SCAN+rVV10 put 28 of 38 like pairs (74%) in the measured order, where the mark was 75% and chance gives 50%. Those cases rest on seven slabs, and no other ligand or sort of surface was tested.", "A search with twice the effort and another seed led DFT to a form of one of the changed surfaces over 0.1 eV lower in 11 of 46 repeated cases (by up to 1.33 eV). Those repeats were made without any deeper search. On halides, slabs with 1.5 to 2.1 times the atoms changed 12 cases' energies by 0.076 eV on average (2.1% of their mean size), and by at most 0.22. VASP, on the same structures and where it found the same total moments, changed 26 cases' energies by 0.035 eV on average (1.3% of their mean size), and by at most 0.18. A finer k-mesh changed 24 cases' energies by 0.007 eV on average (0.2% of their mean size), and by at most 0.08.", "With two or more ligands on the atom, one search alone can miss a far lower form. ", "Molecules and crystals passed our check of the changes between like cases, against measured or tabulated enthalpies, which include the vibrations that these energies lack. r²SCAN+rVV10's mean errors, with their shares of the enthalpies' mean size, were 0.17 eV (5%) for 19 sublimations of halides, 0.10 eV (9%) for 13 gaseous dimers and adducts, 0.31 eV (33%) for 9 gas reactions that each exchange two to four F for Cl (half of it from InF₃ alone) and 0.33 eV (35%) for 4 reactions that form gaseous acetylacetonates. In the first two groups its values mostly lie above the enthalpies. On r²SCAN+rVV10's structures the four shares were 4, 8, 50 and 52% in HSE06-D3(BJ); 11, 10, 39 and 46% in rev-vdW-DF2; 43, 42, 41 and 53% in RPBE; 4, 5, 35 and 24% in ωB97M-V.", "Energies are electronic ones, extrapolated to no smearing, with no zero-point, thermal or entropy terms and no spin–orbit coupling. They hold for this slab and coverage, and the slab's size wasn't varied for this case.", "These are differences between minima. No barrier was calculated, nor any decomposition of the ligands, and each gas is the one written molecule, though some would condense or form larger ones."], "values": [{"quantity": "energy to take up the last ligand from its acid", "definition": "[the starting surface] + H(Me₂amd) → [the surface with 1 Me₂amd on its La atom and 1 Cl fewer] + HCl", "eV": {"r²SCAN+rVV10": 0.53, "HSE06-D3(BJ)": 0.52, "rev-vdW-DF2": 0.49, "RPBE": 1.12, "ωB97M-V": 0.46}, "agreement": "The 4 methods with dispersion agree on the sign, and span 0.07 eV, or 13% of r²SCAN+rVV10's value. RPBE, without dispersion, has the same sign as r²SCAN+rVV10."}, {"quantity": "energy for the atom to leave with its ligands", "definition": "[the surface with 1 Me₂amd on its La atom and 1 Cl fewer] → [the surface without its La atom and 3 Cl] + LaCl₂(Me₂amd)", "eV": {"r²SCAN+rVV10": 4.56, "HSE06-D3(BJ)": 4.7, "rev-vdW-DF2": 4.14, "RPBE": 1.37, "ωB97M-V": 5.08}, "agreement": "The 4 methods with dispersion agree on the sign, and span 0.94 eV, or 21% of r²SCAN+rVV10's value. RPBE, without dispersion, has the same sign as r²SCAN+rVV10."}, {"quantity": "energy for the atom to leave as its plain halide", "definition": "[the starting surface] → [the surface without its La atom and 3 Cl] + LaCl₃", "eV": {"r²SCAN+rVV10": 4.93, "HSE06-D3(BJ)": 5.1, "rev-vdW-DF2": 4.51, "RPBE": 2.21, "ωB97M-V": 5.44}, "agreement": "The 4 methods with dispersion agree on the sign, and span 0.93 eV, or 19% of r²SCAN+rVV10's value. RPBE, without dispersion, has the same sign as r²SCAN+rVV10."}, {"quantity": "energy of the whole removal from this site", "definition": "[the starting surface] + H(Me₂amd) → [the surface without its La atom and 3 Cl] + LaCl₂(Me₂amd) + HCl", "eV": {"r²SCAN+rVV10": 5.09, "HSE06-D3(BJ)": 5.22, "rev-vdW-DF2": 4.63, "RPBE": 2.5, "ωB97M-V": 5.55}, "agreement": "The 4 methods with dispersion agree on the sign, and span 0.92 eV, or 18% of r²SCAN+rVV10's value. RPBE, without dispersion, has the same sign as r²SCAN+rVV10."}, {"quantity": "energy of the whole removal from the bulk crystal", "definition": "[one La atom's share of the bulk crystal] + H(Me₂amd) → LaCl₂(Me₂amd) + HCl", "eV": {"r²SCAN+rVV10": 3.66, "HSE06-D3(BJ)": 3.77, "rev-vdW-DF2": 3.31, "RPBE": 1.79, "ωB97M-V": 3.91}, "agreement": "The 4 methods with dispersion agree on the sign, and span 0.60 eV, or 16% of r²SCAN+rVV10's value. RPBE, without dispersion, has the same sign as r²SCAN+rVV10."}], "states": {"about": "All of these are r²SCAN+rVV10's, unless a key names another method. An atom's number is its place in the cell, and a bonded neighbour is any atom within about 1.3 times the sum of the covalent radii. A slab's gap and edges are those of the whole thin slab at its k-points, surface states and underside included, so they aren't the material's own. Where a molecule has no bound empty level, its LUMO is a state of its box. The dipole is the whole cell's, and is positive where its positive end is on top. Numbers differ from state to state. Positions are those of the reacting atom, its ligands and their bonded neighbours, or of the atoms around a vacancy, with the vacuum along +z.", "each": [{"state": "the starting surface", "formula": "La₂₄Cl₇₂", "bonded_neighbours_Å": {"La22": "8 Cl at 2.87 to 3.00"}, "bonds_that_tie_it_to_the_surface_Å": {"La22": [2.87, 2.87, 2.89, 2.93, 2.95, 2.95, 3.0, 3.0]}, "bader_charges_e": {"La22": 2.14}, "gap_eV": {"r²SCAN+rVV10": 4.34, "HSE06-D3(BJ)": 5.71}, "band_edges_from_the_vacuum_eV": {"r²SCAN+rVV10": {"highest_filled": -8.01, "lowest_empty": -3.68}, "HSE06-D3(BJ)": {"highest_filled": -8.57, "lowest_empty": -2.87}}, "dipole_e_Å": -0.01, "positions_Å": "La22 11.19 1.09 16.20; Cl56 10.42 -1.09 14.37; Cl57 13.23 -1.09 16.48; Cl65 12.98 1.09 13.88; Cl75 10.42 3.28 14.37; Cl76 13.23 3.28 16.48; Cl77 8.31 1.09 15.90; Cl85 10.32 -1.09 17.85; Cl89 10.31 3.28 17.85"}, {"state": "the surface with 1 Me₂amd on its La atom and 1 Cl fewer", "formula": "La₂₄C₄H₉N₂Cl₇₁", "other_starts_relaxed_by_dft_lie_higher_by_eV": [0.1, 0.1], "bonded_neighbours_Å": {"La22": "N100 2.43, N96 2.69, Cl76 2.94, Cl84 2.95, Cl65 3.00, Cl75 3.00, Cl57 3.05, Cl56 3.07, Cl88 3.10, C98 2.98"}, "bonds_that_tie_it_to_the_surface_Å": {"La22": [2.94, 2.95, 3.0, 3.0, 3.05, 3.07, 3.1]}, "ligands'_bonds_to_metal_atoms_Å": ["Me₂amd: N96–La20 2.78, N96–La22 2.69, C98–La22 2.98, N100–La22 2.43"], "rise_from_its_starting_place_Å": 0.16, "bader_charges_e": {"La22": 2.13, "N96": -1.27, "N100": -1.33, "sum over the ligands": -0.59}, "gap_eV": {"r²SCAN+rVV10": 3.05, "HSE06-D3(BJ)": 4.42}, "band_edges_from_the_vacuum_eV": {"r²SCAN+rVV10": {"highest_filled": -6.08, "lowest_empty": -3.03}, "HSE06-D3(BJ)": {"highest_filled": -6.63, "lowest_empty": -2.21}}, "dipole_e_Å": 0.71, "positions_Å": "La20 11.20 5.39 16.22; La22 11.21 1.12 16.36; Cl56 10.40 -1.11 14.42; Cl57 13.24 -1.16 16.50; Cl65 12.99 1.10 13.95; Cl75 10.40 3.28 14.44; Cl76 8.30 1.12 15.96; Cl84 10.29 -1.22 17.91; Cl88 13.28 3.43 16.42; N96 10.55 3.25 17.87; C97 9.24 3.72 18.38; C98 11.35 2.74 18.86; C99 11.38 3.34 20.24; N100 12.10 1.73 18.53; C101 13.10 1.20 19.44; H102 8.96 3.22 19.30; H103 9.21 4.80 18.56; H104 8.47 3.49 17.65; H105 10.84 4.28 20.28; H106 12.41 3.51 20.54; H107 10.94 2.66 20.97; H108 13.46 0.25 19.05; H109 13.96 1.87 19.51; H110 12.71 1.03 20.44"}, {"state": "H(Me₂amd)", "formula": "C₄H₁₀N₂", "other_starts_relaxed_by_dft_lie_higher_by_eV": [0.05], "bonded_neighbours_Å": {"H1": "N2 1.00"}, "bader_charges_e": {"H1": 0.39, "N6": -1.24}}, {"state": "HCl", "formula": "HCl", "bonded_neighbours_Å": {"H1": "Cl2 1.28"}, "bader_charges_e": {"H1": 0.29, "Cl2": -0.29}}, {"state": "the surface without its La atom and 3 Cl", "formula": "La₂₃Cl₆₉", "other_starts_relaxed_by_dft_lie_higher_by_eV": [0.01, 0.19, 0.56], "bonded_neighbours_Å": {"Cl55": "La13 2.77, La14 2.88", "Cl73": "La21 2.77, La20 2.88", "Cl63": "La17 2.80, La16 2.80", "Cl85": "La20 2.76, La16 2.98", "Cl81": "La14 2.76, La17 2.98", "La14": "Cl81 2.76, Cl54 2.85, Cl55 2.88, Cl59 2.89, Cl82 2.90, Cl56 2.90, Cl76 2.94", "La20": "Cl85 2.76, Cl61 2.85, Cl73 2.88, Cl84 2.89, Cl68 2.89, Cl70 2.90, Cl69 2.93", "La16": "9 Cl at 2.80 to 3.09"}, "gap_eV": {"r²SCAN+rVV10": 4.16, "HSE06-D3(BJ)": 5.48}, "dipole_e_Å": 0.16, "positions_Å": "La14 18.58 9.74 15.98; La16 22.20 16.32 14.21; La20 18.58 18.67 15.98; Cl55 17.50 12.23 15.02; Cl63 20.38 14.20 14.05; Cl73 17.50 16.18 15.02; Cl81 20.50 11.62 16.61; Cl85 20.50 16.79 16.61"}, {"state": "LaCl₂(Me₂amd)", "formula": "LaC₄H₉N₂Cl₂", "bonded_neighbours_Å": {"La1": "N4 2.41, N8 2.42, Cl3 2.63, Cl2 2.63, C6 2.84"}, "bader_charges_e": {"La1": 2.09, "Cl2": -0.74, "Cl3": -0.74, "N4": -1.32, "N8": -1.32}, "homo_lumo_gap_eV": {"r²SCAN+rVV10": 3.91, "HSE06-D3(BJ)": 4.54}, "positions_Å": "La1 9.89 10.67 9.69; Cl2 11.62 10.77 11.67; Cl3 9.01 12.85 8.51; N4 8.34 8.83 9.75; C5 7.15 8.29 10.36; C6 8.96 8.15 8.78; C7 8.44 6.82 8.31; N8 10.06 8.73 8.27; C9 10.83 8.09 7.23; H10 6.81 8.96 11.15; H11 6.32 8.19 9.65; H12 7.31 7.30 10.81; H13 7.39 6.91 8.03; H14 9.00 6.43 7.46; H15 8.49 6.10 9.13; H16 10.25 7.96 6.30; H17 11.68 8.72 6.99; H18 11.22 7.11 7.53"}, {"state": "LaCl₃", "formula": "LaCl₃", "bonded_neighbours_Å": {"La1": "Cl3 2.58, Cl4 2.58, Cl2 2.58"}, "bader_charges_e": {"La1": 2.07, "Cl4": -0.69}}]}, "run_times": ["r²SCAN+rVV10 relaxation in our DFT code, with the learned potential PET-MAD choosing the steps, 12 runs (92 to 110 atoms): 38 to 478 s each on 16 vCPUs (AMD EPYC, Intel Xeon).", "r²SCAN+rVV10 single point in our DFT code, with a search for lower electronic states, 12 runs (92 to 110 atoms): 76 to 310 s each on 16 vCPUs (AMD EPYC, AMD EPYC 9755, Intel Xeon).", "search for low forms with the learned potential PET-MAD and D3(BJ), 5 runs (92 to 110 atoms): 737 to 2,035 s each on 16 vCPUs (AMD EPYC, Intel Xeon).", "search for low forms with the learned potential PET-MAD and D3(BJ) (96 atoms): 1,406 s on 32 vCPUs (AMD EPYC).", "rev-vdW-DF2 single point in our DFT code, with a search for lower electronic states, 4 runs (92 to 110 atoms): 58 to 182 s each on 16 vCPUs (AMD EPYC, AMD EPYC 9755).", "RPBE single point in our DFT code, with a search for lower electronic states, 4 runs (92 to 110 atoms): 40 to 145 s each on 16 vCPUs (AMD EPYC, AMD EPYC 9755).", "HSE06-D3(BJ) single point in our DFT code, with a search for lower electronic states, 3 runs (92 to 96 atoms): 18 to 22 s each on one H200.", "ωB97M-V single point in our DFT code, with a search for lower electronic states, 2 runs (96 to 110 atoms): 46 to 60 s each on one H100.", "HSE06-D3(BJ) single point in our DFT code, with a search for lower electronic states (110 atoms): 21 s on one H100.", "search for a molecule's low forms with the learned potential OrbMol-v2, 4 runs (2 to 18 atoms): 9 to 80 s each on 8 vCPUs (AMD EPYC).", "r²SCAN+rVV10 relaxation of a molecule in our DFT code, with the learned potential OrbMol-v2 choosing the steps, 5 runs (2 to 18 atoms): 13 to 64 s each on 16 vCPUs (AMD EPYC).", "r²SCAN+rVV10 single point of a molecule in our DFT code, with a search for lower electronic states, 4 runs (2 to 16 atoms): 37 to 47 s each on 8 vCPUs (AMD EPYC).", "rev-vdW-DF2 single point of a molecule in our DFT code, with a search for lower electronic states, 3 runs (2 to 16 atoms): 21 to 47 s each on 8 vCPUs (AMD EPYC).", "RPBE single point of a molecule in our DFT code, with a search for lower electronic states, 3 runs (2 to 16 atoms): 9 to 29 s each on 8 vCPUs (AMD EPYC).", "HSE06-D3(BJ) single point of a molecule in our DFT code, with a search for lower electronic states (16 atoms): 27 s on 16 vCPUs (AMD EPYC).", "ωB97M-V single point of a molecule in our DFT code, with a search for lower electronic states (16 atoms): 129 s on 16 vCPUs (AMD EPYC).", "HSE06-D3(BJ) single point of a molecule in our DFT code, with a search for lower electronic states, 2 runs (2 to 4 atoms): 17 to 31 s each on 8 vCPUs (AMD EPYC).", "ωB97M-V single point of a molecule in our DFT code, with a search for lower electronic states, 2 runs (2 to 4 atoms): 60 to 78 s each on 8 vCPUs (AMD EPYC).", "ωB97M-V single point in our DFT code, with a search for lower electronic states, 2 runs (92 atoms): 45 to 48 s each on one H200.", "r²SCAN+rVV10 single point of a molecule in our DFT code, with a search for lower electronic states (18 atoms): 98 s on 16 vCPUs (Intel Xeon 6975P-C).", "rev-vdW-DF2 single point of a molecule in our DFT code, with a search for lower electronic states (18 atoms): 46 s on 16 vCPUs (AMD EPYC).", "RPBE single point of a molecule in our DFT code, with a search for lower electronic states (18 atoms): 31 s on 16 vCPUs (AMD EPYC).", "HSE06-D3(BJ) single point of a molecule in our DFT code, with a search for lower electronic states (18 atoms): 15 s on one H100.", "ωB97M-V single point of a molecule in our DFT code, with a search for lower electronic states (18 atoms): 27 s on one H100.", "r²SCAN+rVV10 single point of the bulk crystal in our DFT code, with a search for lower electronic states (8 atoms): 7 s on 16 vCPUs (AMD EPYC).", "rev-vdW-DF2 single point of the bulk crystal in our DFT code, with a search for lower electronic states (8 atoms): 5 s on 16 vCPUs (AMD EPYC).", "RPBE single point of the bulk crystal in our DFT code, with a search for lower electronic states (8 atoms): 5 s on 16 vCPUs (AMD EPYC).", "HSE06-D3(BJ) single point of the bulk crystal in our DFT code, with a search for lower electronic states (8 atoms): 97 s on 16 vCPUs (AMD EPYC).", "ωB97M-V single point of the bulk crystal in our DFT code, with a search for lower electronic states (8 atoms): 18 s on one H200."]}